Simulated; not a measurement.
{"formula": "GdPt2", "space_group": "Fd-3m", "property": "relaxed structure and ground state", "method": {"name": "HSEsol", "program": "dft", "in_general": "The crystal is relaxed with density functional theory in a plane-wave PAW code, using HSEsol, a hybrid of PBEsol with a quarter of exact exchange at short range, with spin. DFT starts from a learned potential's guess (PET-MAD or PET-OMat) where that lies near the starting structure, and from the starting structure too where the guess goes far. A few collinear magnetic orders are tried wherever a moment survives, and the relaxation keeps the starting symmetry unless such an order lowers it. All this is at 0 K, for perfectly ordered crystals, without zero-point energy, spin–orbit coupling, a Hubbard U or long-range dispersion forces. Here r²SCAN relaxes each crystal first and searches its magnetic orders. HSEsol then relaxes it again on a coarser k-mesh, and its energy is corrected to the usual mesh by the change that r²SCAN shows between the two. In HSE06, where we tested it, that leaves an error of about 2 meV per atom in an insulator, and up to 20 in a metal. Where both functionals give a crystal no moments and a gap of over 0.15 eV, and r²SCAN shows that the coarser mesh displaces its structure, that is corrected in the same way.", "caveats": ["HSEsol keeps HSE06's screening length, which HSE06's authors chose partly by its agreement with 13 solids' measured band gaps."]}, "notes": ["HSEsol began from r²SCAN's result, and ran on a coarser k-mesh. Its energy is corrected to the usual mesh by the change that r²SCAN shows between the two, which in a metal leaves it uncertain by 5 to 20 meV per atom."], "values": {"volume_Å3_per_atom": 18.35, "density_g_per_cm3": 16.51, "formation_energy_eV_per_atom": -1.187, "band_gap_eV": 0.0, "magnetic_order": "antiferromagnetic", "net_spin_moment_μB_per_formula_unit": 0.0, "largest_atomic_spin_moment_μB": 7.08}, "structure": {"origin_choice": 2, "cell": {"a": 7.608}, "sites": [["Gd", "8a", 0.125, 0.125, 0.125], ["Pt", "16d", 0.5, 0.5, 0.5]], "relaxed_in": "HSEsol", "starting_structure": "a measured one from the Crystallography Open Database", "before_relaxation": {"space_group": "Fd-3m", "origin_choice": 2, "cell": {"a": 7.634}, "sites": [["Gd", "8a", 0.125, 0.125, 0.125], ["Pt", "16d", 0.5, 0.5, 0.5]]}}, "measured": ["Measured at an unlisted temperature: a = 7.634 Å (Journal of Physics F 6, 1125, 1976; COD 1522996). The relaxed volume is 1.0% smaller."], "notes_on_the_results": {"notes": ["Relaxed GdPt₂: space group Fd-3m, 6 atoms in the primitive cell, 18.35 Å³ per atom, 16.51 g/cm³", "Neighbours: Gd has 12 Pt at 3.15 Å and 4 Gd at 3.29 Å. Pt has 6 Pt at 2.69 Å and 6 Gd at 3.15 Å [icosahedron].", "Formation energy: −1.187 eV per atom, from ferromagnetic hcp Gd (space group P6_3/mmc) and fcc Pt (space group Fm-3m, ferromagnetic in the lowest state that our search found in HSEsol, unlike the real metal).", "Magnetism: antiferromagnetic, with no net moment. Spins are opposed in 3/4 of the Gd–Gd pairs at 3.29 Å. The spins form (111) layers 1.1 to 3.3 Å apart, two up and two down. The moments within atomic spheres, whose radii are about 0.4 of each atom's shortest bond and so grow with it, are Gd ±7.08 μB. r²SCAN searched the magnetic orders from five collinear starts, and its best with opposed spins was then relaxed in HSEsol, as were parallel spins. In HSEsol it lies 3.4 meV per Gd below them, give or take 60 on these k-meshes, which is too little to rank them. In r²SCAN itself, the best order with opposed spins lies 1.3 meV per Gd above parallel spins.", "r²SCAN had relaxed the crystal to 18.85 Å³ per atom.", "Band gap (HSEsol): none, so it is a metal."]}, "run_times": {"this_calculation": ["r²SCAN single point, 10 runs (spin-polarised): from 4 s (6 atoms, 7×7×7 k-mesh, light settings) to 16 s (6 atoms, 9×9×9 k-mesh) on 4 vCPUs, summing to 1.8 min.", "r²SCAN single point, 5 runs (12 atoms, spin-polarised): from 7 s (256 k-points, light settings) to 15 s (500 k-points) on 16 vCPUs, summing to 56 s.", "r²SCAN relaxation (6 atoms, 7×7×7 k-mesh, spin-polarised, 4 steps): 9 s on 4 vCPUs (AMD EPYC).", "HSEsol single point, 4 runs (spin-polarised): from 49 s (6 atoms, 128 k-points) to 2.2 min (12 atoms, 64 k-points) on 16 vCPUs (AMD EPYC), summing to 5.9 min.", "PBEsol+U single point, 4 runs (spin-polarised): from 5 s (6 atoms, 3×3×3 k-mesh) to 8 s (12 atoms, 16 k-points) on 4 vCPUs (Intel Xeon), summing to 27 s.", "PBEsol+U search for the lowest filling of the orbitals, 2 runs (spin-polarised, light settings): 6 s (6 atoms, 3×3×3 k-mesh) and 21 s (12 atoms, 16 k-points) on 4 vCPUs (Intel Xeon).", "HSEsol relaxation, 2 runs (spin-polarised, 5 steps): 1.9 min (6 atoms, 128 k-points) and 15 min (12 atoms, 64 k-points) on 16 vCPUs.", "Together these used 6.4 vCPU-hours."]}}